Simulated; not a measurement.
{"formula": "Li2CaNpBr8", "space_group": "P-1", "property": "effective masses", "method": {"name": "r²SCAN+rVV10 without spin–orbit coupling or phonons, as the bare bands' conductivity masses, averaged over each edge's carriers at 300 K", "program": "Our DFT code and BoltzTraP2 26.3.1"}, "notes": ["A carrier's mass is the harmonic mean over directions.", "The distance to the next band is the least at one k-point, among the states within 0.1 eV of the edge.", "A density-of-states mass is that of one band with both spins which would hold as many carriers.", "The moments are held in their order, which a real crystal may have lost at 300 K. Another order, even of nearly the same energy, can halve or double a heavy mass.", "Values are capped at 50 mₑ. A heavier mass is only rough, and the interpolation's noise can make it far too light.", "In reality an actinide's 5f bands are much changed by spin–orbit coupling and by correlation, which are left out, so the figures for any edge that is made of them are only a rough guide.", "Coordinates of k are in the reciprocal axes of the conventional cell.", "The remaining notes are on the crystal's structure and ground state.", "A partly filled 5f shell has several states in r²SCAN, and a calculation can end in one that is up to 0.1 eV per atom above the lowest, with another gap and another ranking of the magnetic orders.", "The ground state's moments on neptunium are the spins alone, without the orbital moments that spin–orbit coupling brings. The real moments on neptunium, and their order, may be quite different, or they may vanish.", "r²SCAN puts the filled 5f levels of neptunium too high and the empty ones too low, so the real gap may be much wider than r²SCAN's, as it was by 1.5 to 2 eV in our tests of three dioxides.", "r²SCAN+rVV10 can choose the wrong magnetic order, or give one to a crystal that really has none."], "caution": "Some of these results are doubtful; see the notes after them.", "values": {"electron_mass_mₑ": 12, "electron_masses_by_direction_mₑ": {"at 2° from c": 4.8, "at 16° from [1−10]": 30, "at 13° from [110]": "over 50"}, "electron_density_of_states_mass_mₑ": 8.8, "effective_density_of_conduction_states_at_300_K_per_cm3": 6.6e+20, "conduction_bottom_at": "zone-boundary point k = (0, 0, 0.5)", "distance_to_the_next_conduction_band_of_its_spin_eV": 0.0, "distance_to_the_conduction_bottom_of_the_other_spin_eV": 0.64, "hole_mass_mₑ": 12, "hole_masses_by_direction_mₑ": {"at 16° from a": 9.4, "at 14° from the normal to the ac plane": 13, "at 12° from c": 16}, "hole_density_of_states_mass_mₑ": 6.5, "effective_density_of_valence_states_at_300_K_per_cm3": 4.1e+20, "valence_top_at": "zone-boundary point k = (0, 0.5, 0)", "distance_to_the_next_valence_band_of_its_spin_eV": 0.03, "distance_to_the_valence_top_of_the_other_spin_eV": 0.28}, "structure": {"cell": {"a": 6.785, "b": 6.851, "c": 8.479, "alpha": 72.98, "beta": 89.7, "gamma": 77.85}, "sites": [["Li", "2i", 0.4553, 0.3526, 0.1746], ["Ca", "1a", 0, 0, 0], ["Np", "1b", 0, 0, 0.5], ["Br", "2i", 0.099, 0.2607, 0.1978], ["Br", "2i", 0.1225, 0.2325, 0.682], ["Br", "2i", 0.3779, 0.7518, 0.539], ["Br", "2i", 0.394, 0.7427, 0.0669]], "relaxed_in": "r²SCAN+rVV10", "starting_structure": "a calculated one from the Alexandria database"}, "ground_state": {"method": "r²SCAN+rVV10", "program": "our DFT code", "energy_above_hull_meV_per_atom": 42, "magnetic_order": "ferromagnetic", "kind_of_order_is_decided_in_this_method": false}, "repeats": [{"of": "a calculation of effective masses", "report": ["Carrier masses, on the structure that our DFT code relaxed, by BoltzTraP2 on VASP's bands in r²SCAN+rVV10 without spin–orbit coupling, whose gap is 1.43 eV. They are averaged over the carriers in all of a band edge's valleys at 300 K, with one relaxation time. Below, k is in the reciprocal axes of the conventional cell.", "Electrons, whose edge lies at the zone-boundary point k = (0.5, 0, −0.5): 9.13 mₑ at 3° from [1−10], 100 at 18° from c and 130 at 22° from [110], with a harmonic mean of 23.6. Their density-of-states mass, that of one band with both spins which would hold as many carriers as all their valleys do, is 10.8 mₑ. At the edge's own wavevector, the next band of its spin lies 0.09 eV higher. Among the states within 0.1 eV of the edge, that vertical distance falls to about 0.02 eV. The other spin's edge lies about 0.85 eV higher.", "Holes, whose edge lies at Γ: 3.25 mₑ at 22° from the normal to the ab plane, 19.5 at 25° from the normal to the bc plane and 21.7 at 5° from b, with a harmonic mean of 7.41. Their density-of-states mass, that of one band with both spins which would hold as many carriers as all their valleys do, is 4.67 mₑ. At the edge's own wavevector, the next band of its spin lies 0.12 eV lower. Among the states within 0.1 eV of the edge, that vertical distance falls to zero. The other spin's edge lies about 0.37 eV lower.", "A mass over 50 mₑ is only rough, and the interpolation's noise can make it far too light.", "Each run chooses its own uniform k-mesh, which here has 144 points, so part of any difference from another run may be the mesh's.", "In reality an actinide's 5f bands are much changed by spin–orbit coupling and by correlation, which are left out, so the figures for any edge that is made of them are only a rough guide."], "run_times": {"this_calculation": ["BoltzTraP2, band interpolation and Boltzmann transport (12 atoms, 10 bands, 516 irreducible k-points): 6 s on 4 vCPUs (AMD EPYC)."]}}], "notes_on_the_results": {"notes": ["Electrons, whose edge lies at the zone-boundary point k = (0, 0, 0.5): 4.75 mₑ at 2° from c, 30.0 at 16° from [1−10] and 96 at 13° from [110], with a harmonic mean of 11.8. Their density-of-states mass, that of one band with both spins which would hold as many carriers as all their valleys do, is 8.83 mₑ. At the edge's own wavevector, the next band of its spin lies 0.15 eV higher. Among the states within 0.1 eV of the edge, that vertical distance falls to zero. The other spin's edge lies about 0.64 eV higher.", "HSE06 puts the conduction bottom at zone-boundary point k = (0, 0.5, 0.5), so the electrons' masses may differ from these.", "HSE06 puts the valence top at Γ, so the holes' masses may differ from these.", "The gap of these bands, 1.59 eV, is well under HSE06's, 2.86, so their edges may be other states than the real ones, or have other shapes.", "The remaining notes are on the crystal's structure and ground state.", "The magnetic order is undecided, since the lowest states are too close to rank with confidence.", "The gap depends on the order: in r²SCAN+rVV10 and on the same k-points, another state, with opposed spins and no net moment, has a gap that is 0.08 eV wider."], "on_the_method": {"known_error": "We have no test on magnets or on bands as narrow as its electrons' and holes', whose masses depend strongly on the functional, and whose real carriers often hop as small polarons."}}, "run_times": {"this_property": ["Our DFT code, r²SCAN+rVV10 single point with band energies, 4 runs (12 atoms, 120 k-points, spin-polarised): from 2.6 min (bands at 308 k-points) to 5.3 min (bands at 74 k-points) on 16 vCPUs (Intel Xeon), summing to 14 min.", "BoltzTraP2, band interpolation and Boltzmann transport (12 atoms, 11 bands, 342 irreducible k-points): 5 s on 4 vCPUs (AMD EPYC).", "Together these used 3.9 vCPU-hours."]}}